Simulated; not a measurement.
{"formula": "Tl3MoBr7", "space_group": "Cm", "property": "refractive index and optical absorption", "method": {"name": "r²SCAN+U+rVV10 by independent particles, moved to HSE06's gap, without excitons, local fields, phonons or spin–orbit coupling", "program": "dft", "known_error": "In our test on PbTe, whose gap spin–orbit coupling nearly closes, this method falsely made it a solar cell of 28% efficiency."}, "notes": ["In a magnet one shift for all transitions is crude, and those within an ion's own shell, which colour many such crystals, are missing. With Tl, spin–orbit coupling could lower the edge by anything from almost nothing to about 1.2 eV, and no value from this spectrum is corrected for that. If p, d or f levels of Tl form a band edge, spin–orbit coupling mixes them, which can brighten a weak or forbidden transition, though not one that parity forbids, and can shrink the spread between polarisations.", "Spin–orbit coupling, which is left out, may change the gap and this spectrum.", "The onsets share the error of HSE06's gap. In our one test on a magnet of a 4d or 5d metal HSE06's gap was about 2 eV wider than the measured one, and in 44 magnetic insulators of 3d metals it missed by 0.7 eV on average.", "The remaining notes are on the crystal's structure and ground state.", "r²SCAN+U+rVV10 can choose the wrong magnetic order, or give one to a crystal that really has none."], "caution": "Some of these results are doubtful; see the notes after them.", "structure": {"cell": {"a": 9.257, "b": 10.574, "c": 7.208, "beta": 101.78}, "sites": [["Tl", "2a", 0, 0, 0], ["Tl", "4b", -0.0053, 0.2731, 0.5132], ["Mo", "2a", 0.4949, 0, 0.0147], ["Br", "2a", 0.3348, 0, 0.2749], ["Br", "2a", 0.6545, 0, 0.7543], ["Br", "2a", 0.994, 0, 0.5161], ["Br", "4b", 0.1631, 0.3222, 0.1956], ["Br", "4b", 0.3259, 0.1774, 0.8331]], "relaxed_in": "r²SCAN+U+rVV10 (U = 2.7 eV on Mo)", "starting_structure": "a calculated one from the Alexandria database"}, "values": {"refractive_index_at_long_wavelengths": 3.59, "electronic_permittivity": 12.9, "refractive_index_at_589_nm": 2.0, "refractive_index_at_589_nm_by_polarisation": {"along b": 1.82, "at 8° from c": 1.98, "nearly perpendicular to the bc plane": 2.19}, "birefringence_at_long_wavelengths": 2.532, "birefringence_at_589_nm": 0.369, "abbe_number": null, "onset_of_direct_absorption_at_1_per_μm_eV": 0.29, "onset_above_band_gap_eV": 0.04, "onset_of_direct_absorption_at_10_per_μm_eV": 0.65, "direct_absorption_at_589_nm_per_μm": 7.6, "efficiency_of_an_ideal_solar_cell_0.5_μm_thick_by_direct_absorption_percent": 2.8}, "ground_state": {"method": "r²SCAN+U+rVV10", "program": "dft", "energy_above_hull_meV_per_atom": 52, "magnetic_order": "antiferromagnetic", "kind_of_order_is_decided_in_this_method": false}, "notes_on_the_results": {"notes": ["Spin–orbit coupling takes much of r²SCAN+U+rVV10's gap, so this spectrum, which lacks it, may be far from the real one.", "Every transition is moved up by 0.01 eV, which makes the least direct gap 0.25 eV, as in HSE06. That is also its band gap.", "The transition across r²SCAN+U+rVV10's least direct gap is weak: its Kane energy 2|p|²/m is 0.11 eV, as a mean over polarisations. No transition at that point up to 3.0 eV higher has a mean Kane energy of 1 eV.", "Some polarisation reaches 1 per μm at 0.27 eV, and at 0.69 eV all of them do, a spread of 0.42 eV. The first polarisation lies along b and the last nearly perpendicular to the bc plane, 90° apart.", "Up to 7 eV, the mean ε₂, smoothed by 0.1 eV, has peaks of 14 at 0.7 eV, 2.7 at 1.4 eV and 7.7 at 5.6 eV.", "Light of 589 nm lies above the direct gap, so the index there is the real part of a complex one, which we haven't tested and which can change fast with the wavelength. The mean index rises by 0.0508 from 656 to 486 nm, for an Abbe number of 19.7, which doesn't count, since the crystal absorbs at or near those wavelengths.", "Sunlight (AM1.5G) offers 69.0 mA/cm² above the band gap of 0.25 eV, of which a film 500 nm thick on a mirror, with no reflection at its front, absorbs 68.2. With only the radiative loss of a perfect absorber with that gap, a film's efficiency would be 2.8%.", "Where absorption is strong near so narrow a direct gap, a small error in that gap changes the index greatly, even at long wavelengths. So the index, the permittivity and any birefringence may be far off.", "The remaining notes are on the crystal's structure and ground state.", "The crystal's relaxation moved far from the starting structure.", "The magnetic order is undecided, since the lowest states are too close to rank with confidence.", "The gap in r²SCAN+U+rVV10 may be too narrow, but a U on Mo or W can also open a gap in a crystal that is really a metal."]}, "run_times": {"this_property": ["HSE06 single point with band energies, 4 runs (22 atoms, 12 k-points, spin-polarised): from 34 s to 99 s (both of those: bands at 5 k-points) on 32 vCPUs, summing to 4.1 min.", "PBEsol+U single point, 6 runs (22 atoms, 4 k-points, spin-polarised): 16 to 26 s each on 4 vCPUs (Intel Xeon), summing to 2.3 min.", "PBEsol+U search for the lowest filling of the orbitals (22 atoms, 4 k-points, spin-polarised, light settings): 30 s on 4 vCPUs (Intel Xeon).", "r²SCAN+U+rVV10 single point with independent-particle optics (22 atoms, 144 k-points, 232 bands, k·p interpolation between the k-points, spin-polarised): 6.7 min on 16 vCPUs (Intel Xeon).", "r²SCAN+U+rVV10 single point with independent-particle optics (22 atoms, 144 k-points, 1 k-point for the optics, 39 empty bands, spin-polarised): 3.5 min on 16 vCPUs (Intel Xeon).", "Together these used 5.1 vCPU-hours."]}}